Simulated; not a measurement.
{"defect": "a vacancy of O", "place": "2.9 Å into the amorphous Al₂O₃ from interface 2, orthorhombic Hf₀.₅Zr₀.₅O₂(100) over amorphous Al₂O₃", "stack": "orthorhombic Hf₀.₅Zr₀.₅O₂(100) on amorphous Al₂O₃", "series": ["the O vacancy in a stack of orthorhombic Hf₀.₅Zr₀.₅O₂(100) on amorphous Al₂O₃, by its depth at interface 2, orthorhombic Hf₀.₅Zr₀.₅O₂(100) over amorphous Al₂O₃"], "model": "The clean cell has 285 atoms and is 11.3 × 11.3 Å in the plane. It repeats 13 Å of orthorhombic Hf₀.₅Zr₀.₅O₂ and 11 Å of amorphous Al₂O₃, with no vacuum. The periodic stack has 13 Å of orthorhombic Hf₀.₅Zr₀.₅O₂(100), at its own lattice, and 11 Å of amorphous Al₂O₃, with two abrupt interfaces and no hydrogen. The crystal's longest axis is normal to the interfaces, so it is polarised along them, and not across them. The glass was melted and quenched between the crystal's faces, with springs to keep the crystal whole, on the learned potential NEP89, and then annealed on the learned potential PET-MAD, while a restraint kept the layers from polarising along the normal. This one was chosen from 8 that r²SCAN relaxed, by their energies, gaps, built-in fields and odd coordinations. It was made with Hf, of which Zr then replaced half, in an ordered pattern. r²SCAN aged it by keeping whichever of 322 local disturbances lowered it, and relaxed its atoms and its period. The disorder of so small a cell leaves a built-in field of about 0.3 V/nm in the orthorhombic Hf₀.₅Zr₀.₅O₂, in r²SCAN. It is one model of many possible local structures.", "method": "Plane-wave PAW DFT in our DFT code, with waves that fade out about a cutoff of 510 eV and end at 561, the one k-point (¼, ¼, ¼) and 0.01 eV of Gaussian smearing. The meta-GGA r²SCAN and the screened hybrid HSE06 each relaxed all the atoms, at a fixed lattice. The learned potential PET-MAD, which knows no charge, relaxed 48 starts near this site and proposed 16 forms. Rough neutral single points, and then the relaxed states' orbitals, suggested which charges could be stable with the Fermi level between about 0.1 and 5.8 eV on HSE06's scale below. No charge past ±4 was tried, nor past ±2 in a cell that differs from the clean one only by an O atom or an added H. r²SCAN relaxed the likeliest forms, and some that were built by rule, with the charge +2, +1 or 0. In each charge that it held, it also relaxed any new form among the lowest two that another learned potential found from those forms and 32 or more distortions. That search had two rounds, whose starts and forms are counted together, repeats included. The second had more and other distortions, and handed up to twice as many forms to r²SCAN. HSE06 relaxed the lowest of them and further starts, with the charge +2, +1 or 0. Each charge's lowest state was then solved again, in every functional, with a free spin and a search for lower electronic states. A charge counts only if it stays at the defect. Its periodic images are removed by this study's own solution of Komsa and Pasquarello's model, with a Gaussian charge and a fitted dipole between layers of calculated permittivity, lined up at the far atoms. As a check, HSE06 relaxed each state again in a cell of twice the area, without that search. A layer's band edges are calculated apart, in the same functional on a k-mesh, and lined up by the potential at its inner atoms. They are the bulk material's, and lack a thin layer's confinement, though a monolayer's are those of the lone sheet. A crystal's have r²SCAN's shift from spin–orbit coupling, which nothing else has, and a glass's lie in the tails of its bands. No energy has vibrations or temperature.", "known_errors": "Against 10 measured levels of dangling bonds at Si and SiC under SiO₂, HSE06 was 0.58 eV off on average (28% of the gap). That failed our check, as it did no better between like cases than predicting no change. On Si its +1/0 levels were on average 0.31 eV too low (28%), and its 0/−1 levels 0.13 eV too high (12%). On SiC those of a C adatom over a second-layer C, which may not be the measured centre, were 2.01 eV too high (62%). Against 46 measured levels of main-group defects in bulk crystals, placed in the middle of such stacks' channels, HSE06 gave a value for 43, and was 0.13 eV off on average (7% of the gap). That missed our marks, but beat predicting no change between like cases. Against 24 measured levels of transition metals placed likewise, HSE06 was 0.18 eV off on average (13% of the gap). That passed our check. Against 9 measured levels in insulators, which are less surely assigned, HSE06 gave a value for 7, and was 0.54 eV off on average (8% of the insulator's calculated gap), mostly too low. That missed our marks, but beat predicting no change between like cases. Against 36 measured valence offsets at insulators, HSE06 was 0.73 eV off on average (36% of their size), mostly too low. That missed our marks, but beat predicting no change between like cases. HSE06's isotropic hyperfine couplings were a median of 22% from 9 measured ones. That missed our marks, but beat predicting no change between like cases. A 4×4 k-mesh moved r²SCAN's formation energies of seven defects by up to 0.03 eV (about 1%) in a stack on Si that is 12 Å wide, and a Si vacancy's by 0.18 eV (about 5%) in one of 11 Å. The search for forms had one round unless the method says two, and it can miss a lower one, above all in a glass. After one round, a harder search put some charge over 0.1 eV lower in r²SCAN in 18 of 70 random defects, by 0.55 eV on average (19% of those formation energies) and up to 1.3. After two, a third round did so in 8 of 50 others, by 0.47 eV on average (23% of those formation energies) and up to 1.0. A state with fewer than two unpaired electrons had our DFT code's light search for lower electronic states, and its standard one lowered none of 180 such states. In 139 defects, VASP's r²SCAN levels on the same structures differed by 0.02 eV on average (0.8% of the first layer's HSE06 gap).", "notes": ["No vacancy was annealed. An ionic glass can close up around an ionised one, so charge +2 may reach lower forms, which would raise its levels. In two bulk cells of amorphous IGZO, anneals gained 0.5 to 0.9 eV, though much of that may have been the glass's own ageing.", "A level within about 1 eV of an edge of amorphous Al₂O₃ may be that of a carrier which the glass traps by itself, beside the defect.", "In HSE06 the valence band of amorphous Al₂O₃ reaches into the gap of orthorhombic Hf₀.₅Zr₀.₅O₂, to 0.37 eV, so a level or a Fermi level under that lies in that band.", "At a level outside the gap of orthorhombic Hf₀.₅Zr₀.₅O₂, one of the two charges would in time give its carrier to those bands. It stays at the defect here, since this thin cell's gap is wider or its own atoms hold it.", "In the cell of twice the area, the stack rearranged far from the defect in charge 0, so that gives no check."], "conventions": "Edges, levels and orbitals count from each functional's own valence edge of orthorhombic Hf₀.₅Zr₀.₅O₂, where that layer comes nearest to the defect. A formation energy has the Fermi level there, and exchanges atoms with O₂ molecules. Atoms keep their numbers in the clean stack. The near atoms' places count from the defect's centre, with z across the layers. Each is at its periodic image nearest that, so a bond may cross the cell's edge. An IAO charge is an atom's charge in our DFT code's intrinsic atomic orbitals. A distortion includes any shift of whole layers against each other, which so small a cell can exaggerate.", "the_site_in_the_clean_stack_in_HSE06": {"atoms": [{"atom": "O208", "bonds_angstrom": ["Al 1.804", "Al 1.844", "Al 1.880"], "bond_angles_degrees": [101.6, 107.4, 149.9], "iao_charge": -0.89}], "distances_between_its_neighbours_angstrom": [2.83, 2.97, 3.6]}, "band_edges_eV": {"HSE06": {"orthorhombic Hf₀.₅Zr₀.₅O₂": {"valence": 0.0, "conduction": 5.57}, "amorphous Al₂O₃": {"valence": 0.37, "conduction": 5.81}}, "HISS": {"orthorhombic Hf₀.₅Zr₀.₅O₂": {"valence": 0.0, "conduction": 6.44}, "amorphous Al₂O₃": {"valence": 0.36, "conduction": 6.87}}, "TASK": {"orthorhombic Hf₀.₅Zr₀.₅O₂": {"valence": 0.0, "conduction": 5.2}, "amorphous Al₂O₃": {"valence": 0.46, "conduction": 6.58}}, "r²SCAN": {"orthorhombic Hf₀.₅Zr₀.₅O₂": {"valence": 0.0, "conduction": 4.45}, "amorphous Al₂O₃": {"valence": 0.44, "conduction": 4.81}}, "G₀W₀ from HSE06, in the bulk crystal, on HSE06's scale, with no like correction to the defect's levels": {"known_error": "G₀W₀'s edges aren't shown to be better than the hybrids'. It has no vertex terms or vibrations, its gap of Si is 1.41 eV, or 26% over the 1.12 measured at room temperature, and a start from r²SCAN made seven crystals' gaps 6 to 15% narrower.", "orthorhombic Hf₀.₅Zr₀.₅O₂": {"valence": -0.77, "conduction": 5.62}}}, "lowest held charges as the Fermi level rises through the gap of orthorhombic Hf₀.₅Zr₀.₅O₂": {"HSE06": ["+2", "0"], "HISS": ["+2", "0"], "TASK": ["+2", "0"], "r²SCAN": ["+2", "0"]}, "charge_transition_levels": [{"charges": "+2/+1", "eV": {"HSE06": 5.62, "HISS": 6.38, "TASK": 5.81, "r²SCAN": 4.86}, "against orthorhombic Hf₀.₅Zr₀.₅O₂": {"over the conduction edge": ["HSE06", "TASK", "r²SCAN"], "in the gap": ["HISS"]}, "in_HSE06": {"both_charges_can_be_the_lowest": false, "mass_weighted_distortion_angstrom_root_u": 10.5, "note": "The two charges differ in their bonds, so the distortion and any relaxation energy include that rebonding, which may have a barrier.", "from the edges of orthorhombic Hf₀.₅Zr₀.₅O₂, eV": {"over_valence": 5.62, "under_conduction": -0.05}, "from the edges of amorphous Al₂O₃, eV": {"over_valence": 5.25, "under_conduction": 0.19}, "at the fixed atoms of charge +1": {"vertical_level_eV": 3.26, "relaxation_energy_eV": 2.36}, "eV in a cell of twice the area": 5.61}}, {"charges": "+2/0", "eV": {"HSE06": 4.76, "HISS": 5.47, "TASK": 4.81, "r²SCAN": 4.07}, "against orthorhombic Hf₀.₅Zr₀.₅O₂": {"in the gap": ["HSE06", "HISS", "TASK", "r²SCAN"]}, "in_HSE06": {"both_charges_can_be_the_lowest": true, "note": "The two charges differ in their bonds, so the distortion and any relaxation energy include that rebonding, which may have a barrier.", "from the edges of orthorhombic Hf₀.₅Zr₀.₅O₂, eV": {"over_valence": 4.76, "under_conduction": 0.81}, "from the edges of amorphous Al₂O₃, eV": {"over_valence": 4.39, "under_conduction": 1.05}}}, {"charges": "+1/0", "eV": {"HSE06": 3.9, "HISS": 4.55, "TASK": 3.81, "r²SCAN": 3.28}, "against orthorhombic Hf₀.₅Zr₀.₅O₂": {"in the gap": ["HSE06", "HISS", "TASK", "r²SCAN"]}, "in_HSE06": {"both_charges_can_be_the_lowest": false, "note": "The two charges differ in their bonds, so the distortion and any relaxation energy include that rebonding, which may have a barrier.", "from the edges of orthorhombic Hf₀.₅Zr₀.₅O₂, eV": {"over_valence": 3.9, "under_conduction": 1.67}, "from the edges of amorphous Al₂O₃, eV": {"over_valence": 3.53, "under_conduction": 1.91}, "at the fixed atoms of charge 0": {"vertical_level_eV": 2.43, "relaxation_energy_eV": 1.47}}}], "U = E(q+1) + E(q−1) − 2E(q), in eV, by q": {"+1": {"HSE06": -1.72, "HISS": -1.83, "TASK": -2.0, "r²SCAN": -1.58}}, "charge_states": [{"charge": "+2", "formation_energy_eV": {"HSE06": -3.74, "HISS": -4.82, "r²SCAN": -1.94}, "in_HSE06": {"net_spin_moment_mu_B": 0, "atoms": [{"atom": "Al168", "bonds_angstrom": {"O276": 1.77, "O279": 1.827, "O150": 1.859, "O272": 1.871, "O285": 1.979}, "iao_charge": 1.33, "iao_charge_in_the_clean_stack": 1.3}, {"atom": "Al151", "bonds_angstrom": {"O224": 1.713, "O230": 1.758, "O234": 1.801, "O285": 1.838}, "bond_angles_degrees": [92.3, 97.3, 111.5, 114.9, 116.8, 122.2], "iao_charge": 1.37, "iao_charge_in_the_clean_stack": 1.32}, {"atom": "Al156", "bonds_angstrom": {"O249": 1.775, "O136": 1.827, "O276": 1.841, "O147": 1.913, "O252": 1.965}, "iao_charge": 1.26, "iao_charge_in_the_clean_stack": 1.23}, {"atom": "Hf7", "bonds_angstrom": {"O132": 1.989, "O127": 2.031, "O147": 2.049, "O91": 2.082, "O116": 2.113, "O106": 2.186}, "iao_charge": 1.49, "iao_charge_in_the_clean_stack": 1.52}, {"atom": "O246", "bonds_angstrom": {"Al203": 1.753, "Al199": 1.801, "Zr3": 2.242}, "bond_angles_degrees": [98.8, 123.1, 131.4], "iao_charge": -0.88, "iao_charge_in_the_clean_stack": -0.85}, {"atom": "O132", "bonds_angstrom": {"Al199": 1.803, "Hf7": 1.989, "Zr2": 2.657}, "bond_angles_degrees": [112.2, 117.5, 129.6], "iao_charge": -0.84, "iao_charge_in_the_clean_stack": -0.83}, {"atom": "Al166", "bonds_angstrom": {"O279": 1.751, "O148": 1.778, "O275": 1.8, "O135": 1.806}, "bond_angles_degrees": [85.5, 86.7, 106.3, 116.6, 128.3, 139.5], "iao_charge": 1.32, "iao_charge_in_the_clean_stack": 1.24}, {"atom": "O276", "bonds_angstrom": {"Al168": 1.77, "Al164": 1.808, "Al156": 1.841}, "bond_angles_degrees": [94.2, 120.2, 143.9], "iao_charge": -0.9, "iao_charge_in_the_clean_stack": -0.88}], "distances_across_the_defect_angstrom": {"Al168–Al151": 3.36, "Al168–Al156": 3.43, "Al151–Al156": 4.3}, "new_bonds_angstrom": {"Al168–O272": 1.87}, "broken_bonds_angstrom": {"Hf7–O246": 3.38, "O132–Al166": 2.94, "Al166–O276": 3.22, "Al203–O272": 3.26}, "largest_move_of_a_host_atom_angstrom": {"within 5 Å": 1.07, "beyond": 0.29}, "included_correction_for_periodic_images_eV": 0.26, "near_atoms_angstrom": {"O276": [0.51, 1.33, 0.74], "Al168": [-0.67, 1.9, -0.44], "Al156": [0.86, 0.0, 1.97], "O285": [-1.05, 0.65, -1.93], "Al151": [-0.31, -1.04, -2.03], "O272": [-2.17, 0.96, 0.15], "O234": [1.46, -1.17, -1.75], "O252": [2.53, 0.16, 0.95], "O224": [-1.18, -2.25, -1.19], "O249": [0.64, -1.74, 2.21], "Al164": [2.23, 1.89, 0.66], "O147": [-0.7, 0.21, 3.05], "Al174": [-2.86, 0.55, -1.4], "O150": [0.42, 2.95, -1.52], "O279": [-1.33, 3.19, 0.67], "Al162": [2.07, -2.73, -1.13], "Al199": [-2.84, 1.78, 1.57], "Al185": [2.23, -0.13, -3.0], "O230": [-0.26, -0.97, -3.79], "O136": [1.82, 0.53, 3.43], "Al203": [-3.53, -1.36, 2.0], "O246": [-3.84, 0.37, 2.08], "Al166": [-0.42, 4.26, 1.71], "O132": [-2.41, 2.61, 3.11], "O275": [1.03, 4.77, 0.76], "Hf7": [-1.65, 1.36, 4.45], "O135": [0.68, 4.18, 3.14], "O116": [0.19, 1.98, 5.28], "O106": [-0.92, -0.3, 5.67], "O148": [-1.95, 5.14, 1.92], "O127": [-3.29, 0.22, 4.85], "Zr3": [-5.16, 0.4, 3.89], "O91": [-2.16, 2.59, 6.05], "Zr2": [-2.96, 5.08, 3.91]}}, "change of HSE06's formation energy in a cell of twice the area, eV": 0.02, "higher_forms_without_the_electronic_search": {"r²SCAN": [{"eV_higher": 0.26, "net_spin_moment_mu_B": 0, "broken_bonds_angstrom": {"Al152–O285": 2.69, "Al166–O276": 3.04}}, {"eV_higher": 0.59, "net_spin_moment_mu_B": 0, "new_bonds_angstrom": {"O133–Al163": 2.02, "Al151–O248": 1.94, "Al153–O255": 1.96, "Al168–O272": 1.91}, "broken_bonds_angstrom": {"Hf7–O246": 3.43, "O132–Al166": 2.96, "Al151–O285": 2.8, "Al166–O276": 3.17, "Al194–O255": 2.45, "Al199–O279": 2.46, "Al203–O272": 3.29}}, {"eV_higher": 1.3, "net_spin_moment_mu_B": 0, "new_bonds_angstrom": {"Al168–O256": 1.92, "Al190–O263": 2.11}, "broken_bonds_angstrom": {"Al152–O285": 2.6, "Al168–O276": 3.37}}]}}, {"charge": "+1", "formation_energy_eV": {"HSE06": 1.87, "HISS": 1.56, "r²SCAN": 2.93}, "in_HSE06": {"net_spin_moment_mu_B": 1, "atoms": [{"atom": "Al168", "bonds_angstrom": {"O279": 1.799, "O150": 1.801, "O285": 1.84, "O276": 1.876}, "bond_angles_degrees": [82.3, 104.6, 105.0, 108.3, 110.0, 140.3], "iao_charge": 1.14, "iao_charge_in_the_clean_stack": 1.3}, {"atom": "Al151", "bonds_angstrom": {"O224": 1.738, "O230": 1.84, "O234": 1.842, "O285": 1.914}, "bond_angles_degrees": [91.4, 94.4, 109.2, 109.6, 111.6, 133.7], "iao_charge": 1.2, "iao_charge_in_the_clean_stack": 1.32}, {"atom": "Al156", "bonds_angstrom": {"O249": 1.794, "O136": 1.828, "O147": 1.876, "O276": 1.92, "O252": 1.928}, "iao_charge": 1.21, "iao_charge_in_the_clean_stack": 1.23}, {"atom": "Al152", "bonds_angstrom": {"O243": 1.871, "O228": 1.873, "O212": 1.89, "O230": 1.894, "O231": 1.958}, "iao_charge": 1.31, "iao_charge_in_the_clean_stack": 1.28}, {"atom": "O285", "bonds_angstrom": {"Al174": 1.809, "Al168": 1.84, "Al151": 1.914}, "bond_angles_degrees": [105.9, 112.4, 112.8], "iao_charge": -0.87, "iao_charge_in_the_clean_stack": -0.85}, {"atom": "Al166", "bonds_angstrom": {"O148": 1.866, "O132": 1.89, "O135": 1.913, "O279": 1.925, "O275": 1.939}, "iao_charge": 1.25, "iao_charge_in_the_clean_stack": 1.24}, {"atom": "O276", "bonds_angstrom": {"Al164": 1.805, "Al168": 1.876, "Al156": 1.92}, "bond_angles_degrees": [92.9, 106.4, 122.3], "iao_charge": -0.88, "iao_charge_in_the_clean_stack": -0.88}], "distances_across_the_defect_angstrom": {"Al168–Al151": 3.0, "Al168–Al156": 3.33, "Al151–Al156": 4.11}, "broken_bonds_angstrom": {"Al152–O285": 2.48, "Al166–O276": 2.36}, "largest_move_of_a_host_atom_angstrom": {"within 5 Å": 0.37, "beyond": 0.1}, "hirshfeld_spins": {"Al168": 0.21, "Al151": 0.19, "O285": 0.1, "Al156": 0.07}, "hyperfine_couplings_MHz": [{"atom": "Al168", "isotope": "Al-27", "isotropic": 240.4, "principal_values": [226.4, 227.6, 267.1]}, {"atom": "Al151", "isotope": "Al-27", "isotropic": 193.2, "principal_values": [182.2, 183.1, 214.3]}, {"atom": "O285", "isotope": "O-17", "isotropic": -155.6, "principal_values": [-180.5, -143.4, -142.9]}, {"atom": "O276", "isotope": "O-17", "isotropic": -95.6, "principal_values": [-113.6, -87.3, -86.0]}], "localised_orbitals": [{"eV": 3.92, "spin": "up", "filling": 1.0, "share_on_the_near_atoms": 0.86, "largest_shares": {"Al168": 0.21, "Al151": 0.18, "O285": 0.11, "O276": 0.09}}], "included_correction_for_periodic_images_eV": 0.07, "near_atoms_angstrom": {"Al168": [-0.39, 1.79, -0.5], "Al151": [-0.31, -0.89, -1.84], "O276": [0.51, 1.68, 1.14], "Al156": [0.87, 0.0, 2.0], "O285": [-1.32, 0.73, -1.69], "O252": [2.46, 0.22, 0.93], "O234": [1.49, -1.27, -1.83], "O224": [-1.19, -2.26, -1.23], "O272": [-2.83, 0.26, 0.57], "O249": [0.71, -1.77, 2.23], "Al164": [2.25, 1.99, 0.79], "O147": [-0.63, 0.08, 3.11], "O279": [-1.54, 2.78, 0.47], "Al174": [-3.03, 0.44, -1.16], "O150": [0.48, 2.98, -1.54], "Al199": [-2.68, 1.8, 1.57], "Al162": [2.04, -2.8, -1.16], "O243": [1.01, 1.15, -3.38], "Al185": [2.21, -0.14, -2.99], "O230": [-0.35, -0.91, -3.68], "O136": [1.87, 0.5, 3.45], "Al166": [-0.54, 3.66, 1.86], "Al152": [-0.71, 0.91, -4.09], "O132": [-1.7, 2.64, 2.94], "O275": [0.89, 4.48, 0.84], "O231": [-2.62, 0.49, -4.12], "O212": [-1.44, 2.64, -4.27], "O135": [0.72, 4.06, 3.23], "O148": [-1.96, 4.88, 1.87], "O228": [-0.38, 0.61, -5.91]}}, "change of HSE06's formation energy in a cell of twice the area, eV": 0.02, "higher_forms_without_the_electronic_search": {"HSE06": [{"eV_higher": 0.11, "net_spin_moment_mu_B": 1, "new_bonds_angstrom": {"Zr5–O276": 2.44}, "broken_bonds_angstrom": {"Zr5–O98": 3.06, "Al152–O285": 2.61, "Al168–O276": 2.86, "Al176–O279": 2.44}}], "r²SCAN": [{"eV_higher": 0.12, "net_spin_moment_mu_B": 1, "new_bonds_angstrom": {"Zr5–O276": 2.47}, "broken_bonds_angstrom": {"Zr5–O98": 3.07, "Al152–O285": 2.59, "Al168–O276": 2.84}}]}}, {"charge": "0", "formation_energy_eV": {"HSE06": 5.77, "HISS": 6.12, "r²SCAN": 6.21}, "in_HSE06": {"net_spin_moment_mu_B": 0, "atoms": [{"atom": "Al168", "bonds_angstrom": {"O279": 1.793, "O150": 1.827, "O285": 1.846, "Al164": 2.58}, "bond_angles_degrees": [91.7, 96.4, 103.7, 110.6, 114.6, 139.5], "iao_charge": 0.86, "iao_charge_in_the_clean_stack": 1.3}, {"atom": "Al151", "bonds_angstrom": {"O224": 1.72, "O230": 1.778, "O234": 1.818, "O285": 1.853}, "bond_angles_degrees": [97.1, 98.6, 102.8, 117.5, 118.6, 121.6], "iao_charge": 1.35, "iao_charge_in_the_clean_stack": 1.32}, {"atom": "Al156", "bonds_angstrom": {"O136": 1.792, "O249": 1.822, "O147": 1.851, "O276": 1.872, "O252": 1.888}, "iao_charge": 1.24, "iao_charge_in_the_clean_stack": 1.23}, {"atom": "Zr5", "bonds_angstrom": {"O121": 2.025, "O136": 2.047, "O116": 2.1, "O135": 2.22, "O213": 2.246, "O276": 2.259, "O101": 2.443}, "iao_charge": 1.69, "iao_charge_in_the_clean_stack": 1.66}, {"atom": "O98", "bonds_angstrom": {"Hf16": 2.03, "Zr14": 2.07, "Hf10": 2.24}, "bond_angles_degrees": [105.3, 127.2, 127.4], "iao_charge": -0.78, "iao_charge_in_the_clean_stack": -0.8}, {"atom": "Al152", "bonds_angstrom": {"O243": 1.851, "O228": 1.851, "O212": 1.89, "O230": 1.93, "O231": 1.96}, "iao_charge": 1.31, "iao_charge_in_the_clean_stack": 1.28}, {"atom": "O285", "bonds_angstrom": {"Al174": 1.834, "Al168": 1.846, "Al151": 1.853}, "bond_angles_degrees": [112.8, 116.1, 117.4], "iao_charge": -0.86, "iao_charge_in_the_clean_stack": -0.85}, {"atom": "Al160", "bonds_angstrom": {"O257": 1.751, "O209": 1.752, "O250": 1.755, "O229": 1.769}, "bond_angles_degrees": [100.3, 103.1, 107.5, 108.1, 108.6, 126.8], "iao_charge": 1.34, "iao_charge_in_the_clean_stack": 1.3}], "distances_across_the_defect_angstrom": {"Al168–Al151": 3.16, "Al168–Al156": 3.65, "Al151–Al156": 4.51}, "new_bonds_angstrom": {"Zr5–O276": 2.26, "Al153–O284": 1.93, "Al164–Al168": 2.58, "Al182–O273": 1.95}, "broken_bonds_angstrom": {"Zr5–O98": 3.21, "Al152–O285": 2.54, "Al160–O284": 2.92, "Al168–O276": 2.97, "Al176–O279": 2.7, "Al186–O273": 2.85}, "largest_move_of_a_host_atom_angstrom": {"within 5 Å": 0.75, "beyond": 0.81}, "localised_orbitals": [{"eV": 3.05, "spin": "both", "filling": 1.0, "share_on_the_near_atoms": 0.74, "largest_shares": {"Al168": 0.33, "Al164": 0.21, "O150": 0.08, "O276": 0.06}}], "included_correction_for_periodic_images_eV": 0.0, "near_atoms_angstrom": {"Al168": [-0.28, 1.91, -0.76], "O285": [-1.22, 0.6, -1.66], "Al151": [-0.36, -1.01, -1.97], "Al156": [0.89, 0.14, 2.21], "O234": [1.44, -1.07, -1.69], "O252": [2.33, 0.44, 1.04], "O224": [-1.35, -2.15, -1.14], "O279": [-1.43, 2.47, 0.5], "O249": [0.73, -1.68, 2.25], "Al164": [1.86, 2.16, 0.66], "O276": [0.55, 1.98, 2.09], "O272": [-2.91, 0.16, 0.56], "Al174": [-2.97, 0.38, -1.16], "O147": [-0.69, 0.06, 3.18], "Al162": [1.98, -2.67, -1.13], "Al199": [-2.71, 1.72, 1.52], "Al185": [2.21, -0.03, -2.93], "O243": [0.98, 1.18, -3.38], "O150": [0.27, 3.21, -1.92], "O230": [-0.3, -0.95, -3.75], "O136": [1.93, 0.5, 3.62], "Al152": [-0.69, 0.9, -4.13], "O250": [2.63, 3.33, -0.76], "O213": [2.66, 3.2, 2.01], "O231": [-2.6, 0.47, -4.09], "Zr5": [1.74, 2.52, 3.94], "O212": [-1.44, 2.63, -4.3], "O135": [0.6, 4.25, 3.14], "Hf10": [3.14, -0.95, 4.36], "O116": [0.19, 1.95, 5.24], "Al160": [4.19, 4.13, -0.74], "O228": [-0.37, 0.62, -5.93], "O209": [4.85, 4.02, 0.87], "O257": [5.29, 3.15, -1.69], "O121": [3.55, 2.61, 4.83], "O98": [2.48, 0.28, 6.12], "Hf16": [0.63, 0.34, 6.95], "O101": [1.35, 4.24, 5.62], "O229": [4.47, -5.51, -1.1], "Zr14": [4.13, 1.42, 6.63]}}, "higher_forms_without_the_electronic_search": {"r²SCAN": [{"eV_higher": 0.3, "net_spin_moment_mu_B": 0, "new_bonds_angstrom": {"Zr5–O276": 2.26, "Al153–O255": 2.18, "Al164–Al168": 2.62}, "broken_bonds_angstrom": {"Zr5–O98": 3.15, "Al152–O285": 2.49, "Al168–O276": 2.93}}]}}], "to_add_to_HSE06's_formation_energies_eV": {"with O from amorphous Al₂O₃ that is in equilibrium with the element Al": -5.0}, "agreement_of_the_functionals": {"formation_energies_of_one_sign": "3 of 3"}, "run_times": ["r²SCAN relaxation in our DFT code, 19 runs (284 to 285 atoms): 160 to 603 s each on 16 vCPUs (AMD EPYC, Intel Xeon, Intel Xeon 6975P-C).", "search of the defect's forms with the learned potential PET-MAD, 2 runs (284 atoms): 381 to 553 s each on 16 vCPUs (AMD EPYC).", "r²SCAN single point with a search for lower states in our DFT code, 6 runs (284 to 285 atoms): 318 to 1,559 s each on 16 vCPUs (AMD EPYC, Intel Xeon).", "r²SCAN rough single points on the proposed forms in our DFT code, 2 runs (284 atoms): 303 to 317 s each on 16 vCPUs (Intel Xeon).", "relaxations with a learned potential, and not DFT, 6 runs (284 atoms): 10 to 19 s each on one shared H100.", "HSE06 relaxation in our DFT code, 3 runs (284 to 285 atoms): 685 to 817 s each on 16 vCPUs (AMD EPYC, Intel Xeon 6975P-C).", "HSE06 single point with a search for lower states in our DFT code (285 atoms): 51 s on one H200.", "HSE06 relaxation in our DFT code, 2 runs (284 atoms): 682 to 874 s each on 32 vCPUs (AMD EPYC, AMD EPYC 9755).", "HSE06 single point with a search for lower states in our DFT code, 5 runs (284 atoms): 1,299 to 3,278 s each on 32 vCPUs (AMD EPYC, Intel Xeon).", "HISS single point with a search for lower states in our DFT code, 3 runs (284 atoms): 1,161 to 1,385 s each on 32 vCPUs (AMD EPYC, Intel Xeon).", "HISS single point with a search for lower states in our DFT code (285 atoms): 72 s on one H200.", "TASK single point with a search for lower states in our DFT code, 4 runs (284 to 285 atoms): 287 to 945 s each on 16 vCPUs (AMD EPYC, Intel Xeon).", "HSE06 relaxation in our DFT code, 4 runs (569 to 570 atoms): 32 to 123 s each on one H100."]}